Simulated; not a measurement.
{"formula": "ScTi6Sn4", "space_group": "R-3m", "property": "relaxed structure and formation energy", "method": {"name": "r²SCAN", "program": "dft", "known_error": "On alloys and other crystals with few anions or none in our tests, it missed measured formation enthalpies by 0.05 eV per atom and volumes by 1.5% on average. Its competing phases and elements may have used any of our builds. Put on one zero, their energies agreed within 0.13 meV per atom in nine of ten, but about one magnetic run in fifty ended in another state."}, "notes": ["A learned potential took the relaxation's first steps, and DFT finished it. No distortion of lower symmetry was looked for, except any that an order of spins or orbitals brings, so the crystal may be unstable against one.", "The values with spin–orbit coupling rest on a further run, with no atom moved and the spins started along c. All the others leave it out.", "The hull is built from a list of measured and predicted phases of these elements, in the same method. Most of those were relaxed by a learned potential and then loosely by DFT, which in a few left the potential's cell as it was.", "In our tests the cohesive energies of 22 transition metals missed by 0.4 eV per atom on average, and a compound carries its elements' errors in proportion.", "The states at the Fermi level are averaged over about 0.1 eV.", "A label such as Sn1 counts that element's sites, in the structure's order.", "The formation energy is relative to hcp Sc (ferromagnetic in r²SCAN, unlike the real metal; the moments lower that metal by about 40 meV per Sc atom), ω-Ti (lower in r²SCAN than its usual form) and grey Sn.", "Our list of phases has no other structure of this formula, so none was compared.", "r²SCAN puts grey tin, the reference for Sn, about 0.1 eV per atom too far below white tin, the metal (against the real difference in Mehl et al., arXiv:2010.07168). So a metal's formation energy can be about 0.1 eV too high for each Sn atom, as our fit to measured intermetallics also finds, with a wide scatter. That changes its energy above the hull only where elemental Sn is a competing phase.", "r²SCAN can give a metal moments that are too large, or that the real one lacks, and can choose the wrong order."], "caution": "Some of these results are doubtful; see the notes after them.", "values": {"formation_energy_eV_per_atom": -0.455, "energy_above_hull_meV_per_atom": 0, "cohesive_energy_eV_per_atom": 4.56, "band_gap_eV": 0.0, "states_at_fermi_level_per_eV_per_atom": 0.7, "unenhanced_sommerfeld_coefficient_mJ_per_K2_per_mol_of_atoms": 1.66, "density_g_per_cm3": 6.17, "volume_Å3_per_atom": 19.74, "magnetic_order": "ferromagnetic", "kind_of_order_is_decided_in_this_method": false, "net_moment_μB_per_formula_unit": 6.34, "formation_energy_with_spin_orbit_eV_per_atom": -0.456, "band_gap_with_spin_orbit_eV": 0.0, "states_at_fermi_level_with_spin_orbit_per_eV_per_atom": 0.71, "dimensions_of_bonding": 3, "is_polar": false, "nearest_neighbours_Å": {"Ti–Ti": 2.8, "Sc–Sn": 2.84, "Ti–Sn": 2.88}, "neighbours": {"Sc": "8 Sn (2 at 2.84 and 6 at 3.33 Å, the nearest two 180° apart)", "Ti": "6 Ti (2 at 2.80, 2 at 2.97 and 2 at 3.22 Å) and 5 Sn (1 at 2.88, 2 at 2.90 and 2 at 2.92 Å)", "Sn1": "1 Sc at 2.84 Å and 9 Ti (3 at 2.88 and 6 at 2.92 Å)", "Sn2": "6 Ti at 2.90 Å, 3 Sc at 3.33 Å and 3 Sn at 3.33 Å"}, "shortest_distances_of_other_pairs_Å": {"Sc–Ti": 3.74}, "lowest_mixture_of_other_formulas": [{"formula": "Ti5Sn3", "space_group": "P6_3/mcm", "share_of_atoms": 0.485, "formation_energy_eV_per_atom": -0.388, "structure_is_from": "the Materials Project"}, {"formula": "Ti2Sn", "space_group": "P6_3/mmc", "share_of_atoms": 0.273, "formation_energy_eV_per_atom": -0.382, "structure_is_from": "the Materials Project"}, {"formula": "Sc3Ti2Sn3", "space_group": "P6_3/mcm", "share_of_atoms": 0.242, "formation_energy_eV_per_atom": -0.643, "structure_is_from": "our own calculations"}], "energy_above_that_mixture_meV_per_atom": -7}, "structure": {"cell": {"a": 5.772, "c": 22.576}, "sites": [["Sc", "3a", 0, 0, 0], ["Ti", "18h", 0.1618, 0.8382, 0.4384], ["Sn", "6c", 0, 0, 0.1257], ["Sn", "6c", 0, 0, 0.3321]], "relaxed_in": "r²SCAN", "before_relaxation": {"source": "a calculated one from the Open Quantum Materials Database", "space_group": "R-3m", "cell": {"a": 5.731, "c": 22.552}, "sites": [["Sc", "3a", 0, 0, 0], ["Ti", "18h", 0.1629, 0.8371, 0.4403], ["Sn", "6c", 0, 0, 0.1239], ["Sn", "6c", 0, 0, 0.3321]]}}, "notes_on_the_results": {"notes": ["The relaxed crystal is itself among the listed phases, one from OQMD.", "The magnetic order is undecided, since the lowest states are too close to rank with confidence."]}, "run_times": {"relaxation_and_ground_state": ["The learned potential PET-MAD, first guess at the structure, which DFT may not use (11 atoms): 15 s on 4 vCPUs (AMD EPYC).", "r²SCAN single point, 5 runs (11 atoms): from 7 s (196 k-points, light settings) to 28 s (196 k-points, spin-polarised, light settings) on 4 vCPUs (AMD EPYC), summing to 84 s.", "r²SCAN single point, 17 runs (spin-polarised): from 13 s (22 atoms, 98 k-points, light settings) to 74 s (22 atoms, 128 k-points, light settings) on 16 vCPUs (AMD EPYC), summing to 9.0 min.", "r²SCAN relaxation, 2 runs (spin-polarised, 5 steps): 19 s (11 atoms, 196 k-points) and 21 s (22 atoms, 100 k-points) on 16 vCPUs (AMD EPYC).", "r²SCAN single point with band energies (11 atoms, 784 k-points, bands at 151 k-points, spin-polarised): 33 s on 16 vCPUs (AMD EPYC).", "r²SCAN single point with density of states (11 atoms, 108 k-points, 864-point k-mesh for the density of states, spin-polarised): 20 s on 16 vCPUs (AMD EPYC).", "r²SCAN+SOC single point with density of states (11 atoms, 108 k-points, 864-point k-mesh for the density of states): 43 s on 16 vCPUs (AMD EPYC).", "Together these used 3.1 vCPU-hours."]}}